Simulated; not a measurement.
{"formula": "HgIn4P4S", "space_group": "R3m", "property": "point defect", "of": {"defect": "S on P's site", "site": ["P", "3a", 0, 0, 0.0481]}, "method": {"name": "HSE06 supercell at one k-point, with the atoms held where r²SCAN+rVV10 left them after a search in PBEsol, and corrected for its size", "program": "VASP 6.6.1, with our DFT code for the band gap and the permittivities, and pydefect 0.10.1 for the correction"}, "notes": ["Charges from +1 to −1 were calculated, in a supercell of 70 atoms whose images lie 11.0 Å apart. There, at one mean-value k-point, away from Γ, VASP relaxed 13 defect structures with PBEsol, and then, with r²SCAN+rVV10, the best at each charge that the defect held. A relaxation stops, often at its first step in the second functional, once it is predicted to gain under 4 meV more in the first or 8 meV in the second, and that gain is counted. One that runs out of steps may have up to 50 meV left. The size correction (after Kumagai and Oba) uses a static permittivity of 13.1 to 15.1 by axis. Of three sites it is on the one that is lowest at a charge of +1, by 0.01 and 0.19 eV in PBEsol. Its other charges were started only there, and on another site its levels may differ. Of the four sites that P has, only three were calculated.", "Only the nearest neighbours are listed, so longer bonds may be left out.", "A shallow level's depth isn't the hybrid's own, since the model takes its mass and permittivity from the study in r²SCAN.", "The remaining notes are on the crystal's structure and ground state.", "Without spin–orbit coupling, a narrow gap in r²SCAN+rVV10 of a compound of Sb, Te, Hg or Tl can be too wide as well as too narrow."], "structure": {"cell": {"a": 4.158, "c": 51.099}, "sites": [["Hg", "3a", 0, 0, 0], ["In", "3a", 0, 0, 0.1974], ["In", "3a", 0, 0, 0.3976], ["In", "3a", 0, 0, 0.5969], ["In", "3a", 0, 0, 0.7975], ["P", "3a", 0, 0, 0.0481], ["P", "3a", 0, 0, 0.2474], ["P", "3a", 0, 0, 0.4477], ["P", "3a", 0, 0, 0.8475], ["S", "3a", 0, 0, 0.6455]], "relaxed_in": "r²SCAN+rVV10", "starting_structure": "a calculated one, made by putting other elements into a structure from the Materials Project or the Crystallography Open Database and relaxing it with the learned potential PET-OMat"}, "values": {"host_band_gap_eV": 1.17, "stable_charges": [1, 0], "transition_levels": [{"charges": "+1/0", "above_valence_band_eV": 1.17, "below_conduction_band_eV": 0.0, "kind": "shallow donor"}]}, "ground_state": {"method": "r²SCAN+rVV10", "program": "our DFT code", "energy_above_hull_meV_per_atom": 26, "magnetic_order": "none"}, "notes_on_the_results": {"notes": ["VASP then ran HSE06 on two of the defect's structures and on the perfect cell, with the atoms held. Those are the states that were stable in r²SCAN or might become so, and the hybrid hasn't tested any other charge. The valence-band top is the perfect cell's highest level, moved by r²SCAN's step from its k-point to the true top, and the gap of 1.2 eV is HSE06's by our DFT code. These values leave out spin–orbit coupling, which narrows the ground state's gap by 0.04 eV.", "As the Fermi level rises through the gap, the defect's charge goes from +1 to 0. (+1/0) is shallow: no deeper state of its electron was found, and a hydrogen-like model with a calculated band mass of 0.098 free-electron masses binds it by under 0.01 eV. No negative state was found to be stable in the gap.", "Counting from the valence-band top, the study from r²SCAN+rVV10's energies, in the same gap, has (+1/0) shallow, under 0.01 eV from the conduction-band bottom by a hydrogen-like model.", "At a charge of +1, it has 3 In at 2.60 Å and 1 Hg at 2.69 Å, where P had 1 Hg at 2.46 Å and 3 In at 2.54 Å.", "At a charge of −1 the extra electrons spread widely from each of the search's usual starting structures that settled in PBEsol, whose conduction band lies too low. So four distorted starting structures were relaxed again at a k-point where that band lies 0.28 eV higher. The lowest structure that kept those electrons localised was relaxed in r²SCAN+rVV10 at the usual k-point, and kept them there too."], "on_the_method": {"known_error": "This sort of defect wasn't checked systematically, but donors' levels deeper than 0.1 eV were 0.3 eV from measured ones on average, and anion vacancies' 0.5 eV."}}, "run_times": {"this_property": ["Our DFT code, r²SCAN single point, 2 runs (10 atoms): 12 s (49 k-points) and 19 s (196 k-points) on 4 vCPUs (AMD EPYC).", "Our DFT code, r²SCAN single point with band energies, 2 runs (10 atoms, 121 k-points): 11 s (bands at 3 k-points) and 28 s (bands at 72 k-points) on 4 vCPUs (AMD EPYC).", "Our DFT code, HSE06 single point with band energies (10 atoms, 100 k-points, bands at 1 k-point): 29 min on 16 vCPUs (AMD EPYC).", "Our DFT code, r²SCAN single point with band energies (10 atoms, 100 k-points, bands at 4 k-points): 9 s on 4 vCPUs (AMD EPYC).", "Our DFT code, r²SCAN DFPT Γ-point phonons, permittivity and Born charges with their ground state (10 atoms, 121 k-points, 800-point k-mesh for the density and further k-points of its own for the field's response): 1.8 min on 16 vCPUs (AMD EPYC).", "pydefect, finite-size charge corrections, 14 runs: 2 to 5 s each on 4 vCPUs, summing to 44 s.", "Its runs, timed or not, include those on the perfect crystal, and the semilocal search for the defect's structures."]}}